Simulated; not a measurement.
{"formula": "Sc3Ga", "space_group": "P6_3/mmc", "property": "magnetic moments under pressure", "method": {"name": "r²SCAN, from cells of slightly less and more volume with the shape and atoms relaxed, at 0 K", "program": "dft", "known_error": "In our tests of r²SCAN on three strongly magnetic metals, the net moment's fall with pressure was within 12% of the measured one in two of them, but three times too small in YFe₂, and in 29 crystals whose d ln m/d ln V was 1 or more, another meta-GGA found no magnetic order in half, and typically differed by a factor of two in the rest."}, "notes": ["The remaining notes are on the crystal's structure and ground state.", "r²SCAN can give a metal moments that are too large, or that the real one lacks, and can choose the wrong order."], "caution": "The crystal's structure or ground state is in some doubt; see the notes after the results.", "values": {"log_moment_slope_with_log_volume": 0.32, "hydrostatic_bulk_modulus_GPa": 70.3}, "structure": {"cell": {"a": 6.217, "c": 5.039}, "sites": [["Sc", "6h", 0.8281, 0.6562, 0.25], ["Ga", "2c", "1/3", "2/3", 0.25]], "relaxed_in": "r²SCAN", "starting_structure": "a calculated one from the Materials Project"}, "ground_state": {"method": "r²SCAN", "program": "dft", "energy_above_hull_meV_per_atom": 27, "magnetic_order": "ferromagnetic"}, "notes_on_the_results": {"notes": ["With 2% less and more volume (steps of 0.02 in ln V), and the shape and atoms relaxed, in the same magnetic order, the pressure changes by +1.46 and −1.35 GPa, which is a bulk modulus of 70.3 GPa. Each 1% of volume changes a by 0.34% and c by 0.32%.", "The integral of the spin density's size, which is 0.52 μB per atom, changes by −0.67% when squeezed and by +0.62% when stretched, so d ln m/d ln V is 0.32. The net moment changes by −0.007 and +0.006 μB per formula unit.", "The remaining notes are on the crystal's structure and ground state.", "Learned potentials relaxed some other structures of this formula and put them higher, and DFT didn't calculate them, so one may still be lower."]}, "run_times": {"this_property": ["r²SCAN relaxation in a fixed cell, 7 runs (8 atoms, 640 k-points, spin-polarised): from 9 s (2 steps) to 14 s (3 steps) on 16 vCPUs (AMD EPYC), summing to 87 s."]}}